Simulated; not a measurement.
{"formula": "TiNbN2", "space_group": "P4/mmm", "property": "vacancy", "of": {"defect": "N vacancy", "site": ["N", "1b", 0, 0, 0.5], "charge": 0}, "method": {"name": "r²SCAN supercell, relaxed in a fixed cell", "program": "dft", "known_error": "In 25 pure metals the vacancy's energy was 0.3 eV from the measured one on average and up to 1.1 eV off; no alloy or metallic compound was checked, and of magnetic compounds only two oxides, whose O vacancies were 0.3 and 0.9 eV too high."}, "notes": ["It is in a supercell of 72 atoms that repeats every 9.7 Å.", "In the compound the chemical potential of N is at most its element's, and wherever it is lower, the vacancy costs less by as much.", "An element's sites are numbered in the order in which the structure lists them."], "caution": "The crystal's structure or ground state is in some doubt; see the notes after the results.", "values": {"formation_energy_with_its_atom_put_in_its_element_eV": 1.72, "the_same_with_no_atom_moved_eV": 2.05, "element_as": "N₂ molecules", "change_of_net_moment_muB": 0.0}, "structure": {"cell": {"a": 3.066, "c": 4.324}, "sites": [["Ti", "1a", 0, 0, 0], ["Nb", "1d", 0.5, 0.5, 0.5], ["N", "1b", 0, 0, 0.5], ["N", "1c", 0.5, 0.5, 0]], "relaxed_in": "r²SCAN", "starting_structure": "an ordered model of a disordered alloy, made by putting other elements into a structure from the Materials Project or the Crystallography Open Database and relaxing it with the learned potential PET-OMat"}, "ground_state": {"method": "r²SCAN", "program": "dft", "energy_above_hull_meV_per_atom": 119, "magnetic_order": "none"}, "notes_on_the_results": {"notes": ["Of the sites that DFT relaxed, the cheapest is N1.", "Relaxing moves the nearest atoms: 2 Ti by 0.03 Å inwards on average; 4 Nb by 0.12 Å inwards on average.", "The final run's finer k-points raised the vacancy's energy by 0.09 eV, which is included. The vacancy is set against the supercell relaxed without it, which lies 0.05 eV under the undistorted crystal. A learned potential (PET-OMat) finds the crystal itself ready to distort, as DFT does, so DFT started from the undistorted crystal. Other minima weren't looked for, and one may be lower. Also relaxed: N2, 0.74 eV higher (its largest move is Nb's 0.11 Å). That comparison is only on the relaxation's coarser k-points.", "The remaining notes are on the crystal's structure and ground state.", "Another structure of this formula, one from the Materials Project in space group R-3m, lies 20 meV per atom below the crystal."]}, "run_times": {"this_property": ["The learned potential PET-OMat, relaxations of a supercell with a vacancy (71 atoms, 2 defect positions): 20 s on 16 vCPUs (AMD EPYC).", "r²SCAN relaxation in a fixed cell, 2 runs (71 atoms, 3×3×3 k-mesh): 4 s (7 steps) and 5 s (9 steps) on one H100 GPU.", "r²SCAN relaxation in a fixed cell (72 atoms, 3×3×3 k-mesh, 7 steps): 1.9 min on 16 vCPUs (Intel Xeon).", "r²SCAN single point, 2 runs (71 atoms): 4 s (3×3×3 k-mesh, spin-polarised) and 7 s (6×6×6 k-mesh) on one H100 GPU.", "r²SCAN single point, 4 runs: from 9 s (4 atoms, 486 k-points) to 2.0 min (71 atoms, 3×3×3 k-mesh, spin-polarised) on 4 vCPUs, summing to 4.3 min.", "r²SCAN single point, 3 runs: from 20 s (71 atoms, 3×3×3 k-mesh) to 2.9 min (72 atoms, 6×6×6 k-mesh) on 16 vCPUs (AMD EPYC), summing to 4.2 min.", "Together these used 2.0 vCPU-hours and 21 s of an H100.", "Its runs, timed or not, include those on the perfect crystal, but not any shared ones behind its element's energy."]}}